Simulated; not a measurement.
{"formula": "EuZnGeS4", "space_group": "Fddd", "property": "relaxed structure and ground state", "method": {"name": "PBE", "program": "dft", "in_general": "The crystal is relaxed with density functional theory in a plane-wave PAW code, using PBE, a GGA functional, with spin. DFT starts from a learned potential's guess (PET-MAD or PET-OMat) where that lies near the starting structure, and from the starting structure too where the guess goes far. A few collinear magnetic orders are tried wherever a moment survives, and the relaxation keeps the starting symmetry unless such an order lowers it. All this is at 0 K, for perfectly ordered crystals, without zero-point energy, spin–orbit coupling, a Hubbard U or long-range dispersion forces.", "caveats": ["The ground state's runs didn't search the filling of the open d or f shell, so a state of lower energy, perhaps with a gap, may have been missed.", "Its measured Zn–S and Ge–S bonds are about equally long, so Zn and Ge are probably mixed in the real crystal. Here they are ordered."]}, "caution": "Some of these results are doubtful; see the notes after them.", "structure": {"origin_choice": 2, "cell": {"a": 12.28, "b": 20.512, "c": 20.563}, "sites": [["Eu", "8a", 0.125, 0.125, 0.125], ["Eu", "8b", 0.125, 0.125, 0.625], ["Eu", "16g", 0.125, 0.125, 0.3695], ["Zn", "32h", 0.0873, 0.2963, 0.2469], ["Ge", "32h", 0.1306, 0.26, 0.753], ["S", "32h", 0.0088, -0.0009, 0.9109], ["S", "32h", 0.0064, 0.2504, 0.667], ["S", "32h", 0.0061, 0.3444, 0.4997], ["S", "32h", 0.0177, 0.0806, 0.7511]], "relaxed_in": "PBE", "starting_structure": "a measured one from the Crystallography Open Database", "before_relaxation": {"space_group": "Fddd", "origin_choice": 2, "cell": {"a": 12.234, "b": 20.398, "c": 20.682}, "sites": [["Eu", "8a", 0.125, 0.125, 0.125], ["Eu", "8b", 0.125, 0.125, 0.625], ["Eu", "16g", 0.125, 0.125, 0.3732], ["Zn", "32h", 0.0862, 0.3041, 0.2498], ["Ge", "32h", 0.1241, 0.2625, 0.7505], ["S", "32h", 0.0007, 0, 0.9167], ["S", "32h", 0.0013, 0.2503, 0.667], ["S", "32h", 0.0044, 0.345, 0.4991], ["S", "32h", 0.0149, 0.0794, 0.7512]]}}, "values": {"volume_Å3_per_atom": 23.12, "density_g_per_cm3": 4.29, "formation_energy_eV_per_atom": -0.961, "band_gap_eV": 0.0, "magnetic_order": "antiferromagnetic", "net_spin_moment_μB_per_formula_unit": 0.0, "largest_atomic_spin_moment_μB": 6.75}, "measured": ["Measured at 296 K: a = 12.234 Å, b = 20.398 Å and c = 20.682 Å (Chi et al., RSC Advances, 2017; COD 7227463). The relaxed volume is 0.4% larger. In the measured cell, the relaxed fractional coordinates put every atom within 0.18 Å of its measured place. One Zn atom's 4 nearest S in the measured crystal lie at a mean of 2.28 Å, and in the relaxed one the same atoms lie at a mean of 2.36 Å. Either the calculation or the measurement may be at fault, since published coordinates are often much less sure than the cell."], "notes_on_the_results": {"notes": ["Relaxed EuZnGeS₄: space group Fddd, 56 atoms in the primitive cell, 23.12 Å³ per atom, 4.29 g/cm³", "Neighbours: Eu1 has 8 S (4 at 3.09 and 4 at 3.12 Å). Eu2 and Eu3 have 8 S at 3.01 to 3.18 Å. Zn has 4 S (2 at 2.32, 1 at 2.34 and 1 at 2.45 Å) [ZnS₄, with angles of 96 to 128°]. Ge has 4 S at 2.22 to 2.36 Å [GeS₄ tetrahedron, angles 93 to 122°]. S1 has 2 Zn at 2.32 and 2.34 Å (76° apart) and 2 Eu at 3.02 and 3.12 Å. S2 has 2 Ge at 2.34 and 2.36 Å (87° apart) and 2 Eu at 3.08 and 3.18 Å. S3 and S4 have 1 Ge at 2.22 to 2.24 Å, 1 Zn at 2.32 to 2.45 Å (Ge–S–Zn 106 to 117°) and 2 Eu at 3.01 to 3.11 Å. The shortest Zn–Zn distance is 2.87 Å, Ge–Ge 3.24 Å, Zn–Ge 3.65 Å, Eu–Ge 3.81 Å and Eu–Zn 3.89 Å.", "DFT ends in this structure both from the starting structure and from a learned potential's guess.", "Formation energy: −0.961 eV per atom, from bcc Eu (space group Im-3m, antiferromagnetic in PBE), hcp Zn (space group P6_3/mmc), Ge (space group Fd-3m) and orthorhombic S₈ (space group Fddd).", "Magnetism: undecided, since the lowest states are too close to rank with confidence. One has a net moment of 1.7 μB per formula unit, and the results here are for another, which is antiferromagnetic, with no net moment. Spins are opposed in all of the Eu1–Eu3 pairs at 5.03 Å and in none of the Eu2–Eu3 pairs at 5.25 Å. The pairs that S bridges at over 140° are Eu–S–Eu at 5.98 Å (146 to 154°), half opposed. The moments within atomic spheres, whose radii are about 0.4 of each atom's shortest bond and so grow with it, are Eu1 ±6.70, Eu2 ±6.75, Eu3 ±6.71 μB.", "This is the lowest state found from 46 collinear starts. On the structure relaxed from parallel spins, rougher runs with fewer k-points give the states these energies in meV per Eu, by the share of pairs that are opposed: this order (all of Eu1–Eu3 at 5.03 Å, none of Eu2–Eu3 at 5.25 Å, none of Eu1–Eu3 at 5.98 Å and all of Eu2–Eu3 at 5.98 Å), −3.5; all of Eu1–Eu3 at 5.03 Å, all of Eu2–Eu3 at 5.25 Å, none of Eu1–Eu3 at 5.98 Å and none of Eu2–Eu3 at 5.98 Å, −3.3; all of Eu1–Eu3 at 5.03 Å, all of Eu2–Eu3 at 5.25 Å, half of Eu1–Eu3 at 5.98 Å and half of Eu2–Eu3 at 5.98 Å, −3.3; all of Eu1–Eu3 at 5.03 Å, all of Eu2–Eu3 at 5.25 Å, all of Eu1–Eu3 at 5.98 Å and all of Eu2–Eu3 at 5.98 Å, −3.1; parallel, 0. With the full k-points, and relaxed only where that promised a gain, this state lies 3.5 meV per Eu below parallel spins. Relaxing this order promised next to no gain, so its structure is the one to which the parallel start relaxed. The list leaves out further states, from −3.3 up.", "Band gap (PBE): none, or under 0.05 eV, as the valence and conduction bands touch or nearly do. The density of states at the Fermi level, averaged over about 0.1 eV, is 0.67 per eV per atom. But PBE puts europium's filled 4f states too high, which often closes a gap. The electrons here nearly fill whole bands, so the real crystal may well be a semiconductor."], "on_the_method": {"caveats": ["The density of states at the Fermi level, averaged over about 0.1 eV, is 0.67 per eV per atom. But PBE puts europium's filled 4f states too high, which often closes a gap."]}}, "run_times": {"this_calculation": ["The learned potential PET-OMat, first guess at the structure, which DFT may not use (56 atoms): 8 s on 4 vCPUs (Intel Xeon).", "PBE single point, 55 runs (spin-polarised): from 25 s (56 atoms, 3×3×3 k-mesh, light settings) to 3.2 min (112 atoms, 18 k-points, light settings) on 16 vCPUs, summing to 61 min.", "PBE relaxation, 2 runs (56 atoms, spin-polarised): 1.9 min (16 k-points, 7 steps) and 2.2 min (32 k-points, 6 steps) on 16 vCPUs.", "PBE single point with band energies (56 atoms, 72 k-points, bands at 50 k-points, spin-polarised): 7.5 min on 16 vCPUs (Intel Xeon).", "Together these used 19 vCPU-hours."]}}